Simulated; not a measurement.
{"formula": "CaV2O4", "space_group": "R3m", "property": "effective masses", "method": {"name": "r²SCAN+U without spin–orbit coupling or phonons, as the bare bands' conductivity masses, averaged over each edge's carriers at 300 K", "program": "The DFT code and BoltzTraP2 26.3.1"}, "notes": ["A carrier's mass is the harmonic mean over directions.", "The distance to the next band is the least at one k-point, among the states within 0.1 eV of the edge.", "The masses are averaged over magnetic domains.", "The moments are held in their order, which a real crystal may have lost at 300 K. Another order, even of nearly the same energy, can halve or double a heavy mass.", "These masses can depend strongly on the U, and with the same U two codes differed by a quarter in one of our tests. Real carriers in such a crystal may hop as small polarons, which are left out.", "The remaining notes are on the crystal's structure and ground state.", "In our tests on oxides, the gap in r²SCAN with a U missed measured ones by 0.5 eV on average, and was about as often too wide as too narrow.", "r²SCAN+U can choose the wrong magnetic order, or give one to a crystal that really has none."], "caution": "Some of these results are doubtful; see the notes after them.", "values": {"electron_mass_mₑ": 21, "electron_masses_by_direction_mₑ": {"in the ab plane": 37, "along c": 12}, "electron_density_of_states_mass_mₑ": 17, "effective_density_of_conduction_states_at_300_K_per_cm3": 1.8e+21, "distance_to_the_next_conduction_band_of_its_spin_eV": 0.0, "hole_mass_mₑ": 8.5, "hole_masses_by_direction_mₑ": {"in the ab plane": 7.6, "along c": 11}, "hole_density_of_states_mass_mₑ": 7.2, "effective_density_of_valence_states_at_300_K_per_cm3": 4.8e+20, "distance_to_the_next_valence_band_of_its_spin_eV": 0.05}, "structure": {"cell": {"a": 6.105, "c": 15.719}, "sites": [["Ca", "3a", 0, 0, 0], ["Ca", "3a", 0, 0, 0.3758], ["V", "3a", 0, 0, 0.6201], ["V", "9b", 0.1695, 0.8305, 0.8327], ["O", "3a", 0, 0, 0.2357], ["O", "3a", 0, 0, 0.7458], ["O", "9b", 0.1481, 0.8519, 0.1016], ["O", "9b", 0.1701, 0.8299, 0.5715]], "relaxed_in": "r²SCAN+U (U = 1 eV on V)", "starting_structure": "a calculated one from the Materials Project"}, "ground_state": {"method": "r²SCAN+U", "program": "dft", "energy_above_hull_meV_per_atom": 136, "magnetic_order": "antiferromagnetic"}, "notes_on_the_results": {"notes": ["The gap of these bands, 1.21 eV, is well under HSE06's, 2.63, but HSE06 can overstate the gaps of such compounds, so either may be the nearer.", "The magnetic cell is twice as large as the crystal's primitive cell. That folds the bands, so the next band can be the same one, brought from another wavevector.", "The remaining notes are on the crystal's structure and ground state.", "The crystal lies 136 meV per atom above another structure of this formula, one from the Materials Project in space group P2_1/c.", "In its magnetic order, a distortion strains the crystal by up to 0.5% and shifts atoms by up to 0.03 Å, which is averaged out in the structure that is given."], "on_the_method": {"known_error": "We have no test on magnets or on bands as narrow as its electrons' and holes', whose masses depend strongly on the functional and the U, and whose real carriers often hop as small polarons."}}, "run_times": {"this_property": ["r²SCAN+U single point with band energies, 5 runs (28 atoms, 120 k-points, spin-polarised): from 21 s (bands at 1 k-point) to 4.3 min (bands at 320 k-points) on 16 vCPUs (AMD EPYC), summing to 11 min.", "BoltzTraP2, band interpolation and Boltzmann transport (28 atoms, 16 bands, 180 irreducible k-points): 5 s on 4 vCPUs (AMD EPYC).", "Together these used 3.0 vCPU-hours."]}}